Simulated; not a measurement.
{"formula": "BaSi4O9", "space_group": "P321", "property": "point defect", "of": {"defect": "K on Ba's site"}, "method": {"name": "DD-RSH-CAM supercell at one k-point, with the atoms held where r²SCAN left them after a search in PBEsol, and corrected for its size", "program": "VASP 6.6.1, with our DFT code for the band gap and the permittivities, and pydefect 0.10.1 for the correction", "known_error": "Four deep acceptors' levels were 0.4 to 1.2 eV deeper than measured."}, "notes": ["Charges from +1 to −1 were calculated, in a supercell of 126 atoms whose images lie 11.3 Å apart. There, at one mean-value k-point, away from Γ, VASP relaxed ten defect structures with PBEsol, and then, with r²SCAN, the best at each charge that the defect held. A relaxation stops, often at its first step in the second functional, once it is predicted to gain under 4 meV more in the first or 8 meV in the second, and that gain is counted. One that runs out of steps may have up to 50 meV left. The size correction (after Kumagai and Oba) uses a static permittivity of 8.3 to 9.2 by axis.", "Only the nearest neighbours are listed, so longer bonds may be left out.", "In our tests on nine oxides of Zn, Cd or main-group metals, DD-RSH-CAM's gap was always wider than the measured one, by 0.7 eV on average. So this gap may be too wide, and levels may lie nearer one edge or both than is given.", "The remaining notes are on the crystal's structure and ground state.", "The measured crystal that matches it was made under high pressure, and may be only metastable at normal pressure.", "A real form can lie above another if it is made at high pressure or temperature. DFT can also misrank two forms, as r²SCAN puts rutile above anatase, and hcp Co above bcc.", "The gap in r²SCAN is typically 20 to 30% too narrow, by our tests."], "caution": "Some of these results are doubtful; see the notes after them.", "structure": {"cell": {"a": 11.266, "c": 4.487}, "sites": [["Ba", "3e", 0.3343, 0, 0], ["Si", "1a", 0, 0, 0], ["Si", "2d", "1/3", "2/3", 0.9032], ["Si", "3f", 0.8188, 0, 0.5], ["Si", "6g", 0.1477, 0.6649, 0.4125], ["O", "3f", 0.5289, 0, 0.5], ["O", "6g", 0.0713, 0.1491, 0.7657], ["O", "6g", 0.1114, 0.7863, 0.33], ["O", "6g", 0.186, 0.6018, 0.1308], ["O", "6g", 0.2586, 0.7406, 0.6759]], "relaxed_in": "r²SCAN", "starting_structure": "a measured one from the Crystallography Open Database"}, "values": {"host_band_gap_eV": 8.71, "stable_charges": [0, -1], "further_charges_may_be_stable": true, "transition_levels": [{"charges": "0/-1", "above_valence_band_eV": 2.22, "below_conduction_band_eV": 6.49}]}, "ground_state": {"method": "r²SCAN", "program": "our DFT code", "energy_above_hull_meV_per_atom": 30, "magnetic_order": "none"}, "notes_on_the_results": {"notes": ["VASP then ran DD-RSH-CAM on three of the defect's structures and on the perfect cell, with the atoms held. Those are the states that were stable in r²SCAN or might become so, and the hybrid hasn't tested any other charge. The valence-band top is the perfect cell's highest level, moved by r²SCAN's step from its k-point to the true top, and the gap of 8.7 eV is DD-RSH-CAM's by our DFT code. DD-RSH-CAM's share of exact exchange falls from 100% at short range to 35% at long range, which is the inverse of the crystal's electronic permittivity, and is half way between at 0.3 Å.", "As the Fermi level rises through the gap, the defect's charge goes from 0 to −1. (0/−1) lies 2.22 eV above the valence-band top and 6.49 eV below the conduction-band bottom. No positive state was found to be stable in the gap (but no starting structure put a second hole into the first one's distortion).", "Counting from the valence-band top, the study from r²SCAN's energies, in HSE06's gap of 6.5 eV, has (0/−1) at 1.44 eV. That puts (0/−1) 5.02 eV below HSE06's conduction-band bottom. That study's energy at a charge of 0 isn't plain r²SCAN's, whose self-interaction tends to spread a carrier. The trapped hole's energy is taken from its orbital, as calculated in the same structure without that carrier.", "At a charge of −1, it has 10 O at 2.78 to 3.21 Å, where Ba had 10 O at 2.74 to 3.14 Å. At a charge of 0, with one unpaired electron and 79% of the atoms' spin on one O, it has 10 O at 2.71 to 3.21 Å, where Ba had 10 O at 2.74 to 3.14 Å.", "At a charge of +1, DD-RSH-CAM leaves a force of 1.7 eV/Å, net of any in the perfect cell, on an atom of a localised state that misses being stable by 0.21 eV, so that state might gain up to some tenths of an eV by relaxing. With self-interaction taken out, the study in r²SCAN traps a hole 1.44 eV from the valence-band top, at a charge of 0. Methods can differ by half an eV or more on such a carrier, even on one structure.", "The remaining notes are on the crystal's structure and ground state.", "The crystal's relaxation began in space group P3 with 42 atoms in the primitive cell, and ended within 0.03 Å of the higher symmetry of space group P321.", "Another structure of this formula, one from the Materials Project in space group P-6c2, lies 21 meV per atom below the crystal."]}, "run_times": {"this_property": ["Our DFT code, r²SCAN DFPT permittivity and Born charges with their ground state (42 atoms, 20 k-points, further k-points of its own for the field's response): 3.2 min on 4 vCPUs (Intel Xeon Platinum 8124M).", "Our DFT code, RPA@r²SCAN dielectric matrix at one q-point with its ground state (42 atoms, 2 k-points, 2,058 empty bands, 150 eV screening cutoff): 2.1 min on 16 vCPUs (AMD EPYC).", "Our DFT code, DD-RSH-CAM single point (42 atoms, 20 k-points): 2.8 min on 16 vCPUs (AMD EPYC).", "Our DFT code, DD-RSH-CAM's screened stand-in single point with band energies (42 atoms, 20 k-points, bands at 1 k-point): 2.8 min on 16 vCPUs (AMD EPYC).", "Our DFT code, r²SCAN single point (42 atoms, 20 k-points): 67 s on 4 vCPUs (AMD EPYC 7R43).", "Our DFT code, HSE06 single point with band energies (42 atoms, 20 k-points, bands at 1 k-point): 3.0 min on 16 vCPUs (AMD EPYC).", "Our DFT code, r²SCAN single point with band energies (42 atoms, 45 k-points, bands at 4 k-points): 14 s on 16 vCPUs (AMD EPYC).", "Our DFT code, r²SCAN DFPT Γ-point phonons, permittivity and Born charges with their ground state (42 atoms, 20 k-points, further k-points of its own for the field's response): 2.5 min on 16 vCPUs (AMD EPYC).", "pydefect, finite-size charge corrections, 20 runs: 2 to 4 s each on 4 vCPUs, summing to 54 s.", "Its runs, timed or not, include those on the perfect crystal, and the semilocal search for the defect's structures."]}}